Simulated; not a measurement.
{"formula": "CeMg2H7", "space_group": "P4_12_12", "property": "a calculation that gave no result", "of": {"calculation": "harmonic phonons", "settings": {"functional": "r2SCAN", "listed": true}}, "method": {"name": "harmonic phonons, for the crystal as relaxed in r²SCAN", "program": "dft"}, "notes": ["The remaining notes are on the crystal's structure and ground state.", "r²SCAN leaves the 4f electron of trivalent Ce at the Fermi level, which can make an insulator a metal. A partly filled 4f shell has several states in r²SCAN, and a calculation can end in one that is up to 0.1 eV per atom above the lowest.", "Beside the open 4f shell of trivalent Ce, Eu or Yb, the gap in r²SCAN usually opens at the 4f levels, and was 4 to 8 times too narrow in our tests on five oxides.", "r²SCAN can choose the wrong magnetic order, or give one to a crystal that really has none."], "caution": "The crystal's structure or ground state is in some doubt; see the notes after the results.", "structure": {"cell": {"a": 6.28, "c": 9.435}, "sites": [["Ce", "4a", 0.2277, 0.2277, 0], ["Mg", "8b", 0.025, 0.7372, 0.9004], ["H", "4a", 0.7413, 0.7413, 0], ["H", "8b", 0.0352, 0.9657, 0.3793], ["H", "8b", 0.0626, 0.4285, 0.8231], ["H", "8b", 0.1614, 0.6961, 0.5046]], "relaxed_in": "r²SCAN", "starting_structure": "a calculated one from the Materials Project"}, "ground_state": {"method": "r²SCAN", "program": "dft", "energy_above_hull_meV_per_atom": 4, "magnetic_order": "ferromagnetic", "kind_of_order_is_decided_in_this_method": false}, "notes_on_the_results": {"notes": ["It was stopped before it finished.", "The remaining notes are on the crystal's structure and ground state.", "The magnetic order is undecided, since the lowest states are too close to rank with confidence.", "The gap depends on the order: in r²SCAN and on the same k-points, another state, with opposed spins and no net moment, has a gap that is 0.08 eV wider."]}, "run_times": {"this_calculation": ["r²SCAN single point, 2 runs (40 atoms, 256 k-points, spin-polarised): 2.9 to 16 min each on 16 vCPUs (AMD EPYC).", "r²SCAN single point, 10 runs (40 atoms, 256 k-points, spin-polarised): 13 to 19 min each on 32 vCPUs (AMD EPYC), summing to 2.5 h.", "r²SCAN single point, with its SCF unconverged, 138 runs (spin-polarised): from 13 min (40 atoms, 256 k-points) to 2.1 h (80 atoms, 128 k-points) on 16 vCPUs, summing to 155 h.", "PBEsol+U single point (40 atoms, 36 k-points, spin-polarised): 78 s on 4 vCPUs (AMD EPYC).", "Together these used 2565 vCPU-hours."]}}